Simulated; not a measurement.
{"material": "amorphous In₅₂Si₂₈W₂₀ oxide", "nominal_atomic_percent": {"In": 17.69, "O": 65.99, "Si": 9.52, "W": 6.8}, "how_its_cells_were_made": "The learned potential PET-MAD-S 1.6 cooled 6 melts of about 102 atoms (starting temperature 3500 to 4100 K) at 76 to 91 K/ps, with its pressure corrected to DFT's, to 45% of their starting temperature, and then to 300 K in a few ps. VASP, in r²SCAN+rVV10 without spin, then relaxed each glass's atoms and volume at 0 K. Springs kept the hot anions from pairing. So fast a quench leaves more disorder than a real glass has, and the composition may really crystallise or unmix.", "cell": "Number 5 of 5. One cell's values scatter about the glass's.", "atoms_in_the_cell": {"In": 18, "O": 68, "Si": 10, "W": 7}, "structure": {"method": "A learned potential's quench, last relaxed in r²SCAN+rVV10 by our DFT code.", "cubic_cell_side_angstrom": 11.097, "positions_angstrom": {"In": [[0.94, 2.9, 10.16], [7.36, 2.95, 2.79], [4.0, 0.97, 3.17], [4.17, 5.69, 4.11], [4.37, 9.05, 4.12], [2.9, 0.82, 6.5], [10.91, 3.54, 1.99], [9.93, 9.27, 9.65], [9.51, 5.66, 3.88], [8.74, 2.98, 9.99], [1.35, 6.83, 3.02], [6.37, 0.21, 5.68], [6.36, 8.65, 7.48], [3.08, 7.57, 6.61], [3.94, 2.81, 9.59], [0.56, 4.42, 7.66], [9.47, 8.86, 1.87], [6.57, 6.02, 9.56]], "O": [[5.52, 7.86, 9.29], [9.42, 7.8, 5.42], [10.93, 5.89, 1.8], [1.49, 3.83, 3.36], [3.18, 4.23, 5.48], [7.23, 6.65, 7.56], [10.59, 8.18, 8.01], [6.07, 6.23, 0.49], [7.61, 2.49, 0.69], [10.44, 7.99, 0.18], [7.38, 1.87, 4.68], [5.74, 1.74, 2.12], [8.62, 6.88, 2.42], [2.88, 10.83, 8.23], [4.46, 0.15, 5.08], [0.46, 10.89, 9.93], [4.12, 4.07, 0.24], [2.42, 1.39, 10.23], [8.81, 3.41, 6.45], [1.3, 6.32, 7.02], [5.52, 7.23, 3.25], [5.54, 10.18, 2.83], [4.12, 2.47, 7.29], [10.5, 3.13, 8.85], [2.66, 9.76, 10.57], [9.62, 10.44, 0.42], [8.87, 9.76, 3.57], [8.14, 0.91, 6.87], [6.73, 10.98, 0.6], [7.23, 8.56, 1.48], [6.89, 4.99, 2.69], [6.16, 10.86, 7.79], [0.72, 3.45, 5.89], [2.58, 1.85, 4.67], [8.12, 1.11, 9.47], [2.94, 5.75, 2.3], [4.73, 8.77, 6.17], [3.21, 6.95, 11.02], [2.84, 10.17, 3.08], [9.93, 10.2, 5.96], [9.31, 3.67, 3.26], [0.53, 8.72, 2.68], [2.99, 7.43, 4.42], [10.68, 1.86, 0.43], [0.91, 11.0, 1.51], [7.88, 5.59, 5.21], [1.45, 3.97, 0.76], [2.25, 3.79, 8.79], [4.92, 4.73, 8.68], [7.35, 9.44, 5.66], [1.17, 8.69, 5.91], [7.72, 4.4, 8.71], [3.01, 8.03, 8.58], [8.56, 6.51, 10.33], [4.9, 9.05, 0.49], [8.25, 9.73, 8.55], [9.6, 4.32, 0.35], [4.56, 6.01, 6.3], [0.14, 5.76, 9.76], [4.44, 3.89, 3.1], [0.16, 6.33, 4.68], [2.99, 2.09, 1.8], [9.85, 5.72, 7.12], [0.55, 10.96, 4.07], [0.87, 0.58, 6.64], [5.43, 1.73, 10.38], [6.24, 3.98, 6.38], [9.99, 1.51, 5.05]], "Si": [[8.65, 2.0, 5.74], [1.24, 10.17, 2.87], [6.07, 9.73, 1.35], [10.97, 0.27, 5.47], [1.91, 3.32, 4.86], [6.33, 1.46, 0.57], [2.17, 10.99, 9.64], [7.68, 0.16, 8.31], [8.88, 9.31, 5.09], [10.95, 0.26, 0.37]], "W": [[3.15, 3.9, 1.71], [11.09, 7.52, 6.42], [6.77, 6.65, 2.05], [10.15, 6.08, 11.06], [4.62, 4.25, 6.96], [3.81, 8.29, 10.18], [8.17, 5.14, 6.92]]}}, "density": {"method": "The volume that VASP's r²SCAN+rVV10 gave after the learned potential's quench.", "known_error": "It was 4% from the measured density (root mean square) in 45 oxide glasses and dense films.", "g_per_cm3": 5.74}, "thermal_conductivity": {"method": "Calculated by the harmonic theory of Allen and Feldman, in r²SCAN+rVV10 without spin, by our plane-wave PAW DFT code. That relaxed the cell's atoms again at its volume, to 0.003 eV/Å, and found its force constants by perturbation theory, at 500 eV and Γ. They were interpolated to 4×4×4 wavevectors, with the long-ranged forces of the Born charges. A mode's diffusivity sums its couplings to the others by the heat flux, and we gave that sum's delta function a Gaussian's standard deviation of 1.1 meV, which is four spacings of the lower half of the modes. The modes have Bose–Einstein statistics, and the structure is frozen at every temperature. Anharmonicity, the long free paths of sound waves, any electrons' heat and a film's interfaces are left out.", "known_error": "It usually reads low, and it failed its check on films. For about 55 bulk oxide glasses at room temperature, it gave a median 0.8 of the measured value, and 0.65 to 1.1 for eight in ten. About a quarter of those were measured as diffusivities, which we multiplied by our own heat capacities. For 19 oxide and nitride films the median was 0.8 too, but that range was 0.5 to 1.6, and it predicted the changes between one laboratory's films no better than assuming none. In–Zn and In–Ga–Zn oxides read 0.45 to 0.75, and no oxide of Hf or Zr could be checked. Other temperatures are nearly unchecked, and the cold values can be much lower still, as Si₃N₄'s was at 100 K.", "at_300_k_w_per_m_k": 0.595, "along_x_y_and_z_at_300_k_w_per_m_k": [0.578, 0.609, 0.599], "by_temperature_w_per_m_k": {"100 K": 0.35, "150 K": 0.449, "200 K": 0.516, "250 K": 0.562, "300 K": 0.595, "400 K": 0.639, "500 K": 0.664, "600 K": 0.68}}, "dielectric_response": {"method": "Perturbation theory in r²SCAN+rVV10 by our DFT code, on a shifted 2×2×2 mesh, with the ions' part from the harmonic modes at Γ. One soft mode can dominate that part in a cell.", "known_error": "These weren't themselves checked against measurements. In 356 oxide cells both constants were a median 2% above those of a method in VASP, whose static constant erred by about 25% against measured oxides. That one was 1.6 to 1.8 times too high for five of nine films with much La or Zr, and only 0.4 to 0.6 of the four highest measured constants, those of Nb₂O₅, SrTa₂O₆, LaLuO₃ and a bismuth borate.", "electronic_dielectric_constant": 3.63, "static_dielectric_constant": 10.9, "mean_born_charges_e": {"In": 3.39, "O": -1.97, "Si": 3.5, "W": 5.44}}, "notes_on_the_results": {"remarks": ["One melt gave no relaxation. The relaxation stalled."]}, "run_times": ["r²SCAN+rVV10 relaxation, perturbation theory with a field and Allen–Feldman sums in our DFT code (103 atoms): 543 s on 16 vCPUs (AMD EPYC)."]}